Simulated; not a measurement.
{"formula": "TmP", "space_group": "Fm-3m", "property": "Bader charges", "method": {"name": "r²SCAN, with Bader's analysis of the density", "program": "our DFT code", "known_error": "In our tests on ten compounds of lanthanides with 4f in the core, our DFT code's charge on the lanthanide was 0.03 to 0.08 e higher than VASP's, and no other element's differed by more."}, "notes": ["A Bader charge is not an oxidation state: in a salt it's usually smaller, and in an alloy it also counts how the atoms share the space.", "Our own script averages the atoms' charges, and gives any maximum of the density on a bond between two like atoms of a non-metal or metalloid to those atoms.", "Electrons between the atoms, as in an electride, count as an atom's unless the density has a maximum there.", "The remaining notes are on the crystal's structure and ground state.", "Tm is calculated as trivalent, with its 4f electrons held in the core, so their moment and levels are left out. Its PAW file is pslibrary's, regenerated with an added f projector that was set by agreement with VASP."], "structure": {"cell": {"a": 5.576}, "sites": [["Tm", "4a", 0, 0, 0], ["P", "4b", 0.5, 0.5, 0.5]], "relaxed_in": "r²SCAN", "starting_structure": "a calculated one from the Materials Project"}, "values": {"mean_charges_e": {"Tm": 1.8, "P": -1.8}, "mean_basin_volumes_Å3": {"Tm": 14.8, "P": 28.5}}, "ground_state": {"method": "r²SCAN", "program": "our DFT code", "energy_above_hull_meV_per_atom": 0, "magnetic_order_without_4f_moments": "none"}, "run_times": {"this_property": ["Our DFT code, r²SCAN single point with Bader charges (2 atoms, 17×17×17 k-mesh): 4 s on 4 vCPUs (AMD EPYC)."]}}